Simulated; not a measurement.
{"formula": "Tl2SeO4", "space_group": "Pnma", "property": "relaxed structure and ground state", "method": {"name": "PBE+D3", "program": "dft", "in_general": "The crystal is relaxed with density functional theory in a plane-wave PAW code, using PBE+D3, with spin. That is PBE, a GGA functional, with the D3(BJ) correction for dispersion forces. DFT starts from a learned potential's guess (PET-MAD or PET-OMat) where that lies near the starting structure, and from the starting structure too where the guess goes far. A few collinear magnetic orders are tried wherever a moment survives, and the relaxation keeps the starting symmetry unless such an order lowers it. All this is at 0 K, for perfectly ordered crystals, without zero-point energy, spin–orbit coupling or a Hubbard U.", "caveats": ["Spin–orbit coupling, which is left out, may narrow this gap. In our tests on 202 insulators with thallium, pooled over methods from PBE and r²SCAN to hybrids and G₀W₀, it took 0.15 eV off the gap in the median, and up to 1.0."]}, "caution": "Some of these results are doubtful; see the notes after them.", "values": {"volume_Å3_per_atom": 20.71, "density_g_per_cm3": 6.32, "formation_energy_eV_per_atom": -0.906, "band_gap_eV": 3.46, "least_direct_gap_eV": 3.5, "magnetic_order": "none"}, "structure": {"cell": {"a": 8.237, "b": 6.229, "c": 11.304}, "sites": [["Tl", "4c", 0.0024, 0.25, 0.2026], ["Tl", "4c", 0.3319, 0.25, 0.9218], ["Se", "4c", 0.2787, 0.25, 0.5795], ["O", "4c", 0.2016, 0.25, 0.4416], ["O", "4c", 0.4808, 0.25, 0.5761], ["O", "8d", 0.2108, 0.0294, 0.6482]], "relaxed_in": "PBE+D3", "starting_structure": "a measured one from the Crystallography Open Database", "before_relaxation": {"space_group": "Pnma", "cell": {"a": 7.938, "b": 6.084, "c": 10.965}, "sites": [["Tl", "4c", 0.0017, 0.25, 0.2162], ["Tl", "4c", 0.3283, 0.25, 0.9164], ["Se", "4c", 0.2915, 0.25, 0.5784], ["O", "4c", 0.218, 0.25, 0.4399], ["O", "4c", 0.495, 0.25, 0.5768], ["O", "8d", 0.2202, 0.032, 0.6448]]}}, "measured": ["Measured at 30 K: a = 7.938 Å, b = 6.084 Å and c = 10.965 Å (Journal of Solid State Chemistry 177, 1127, 2004; COD 1533173). The relaxed volume is 9.5% larger. In the measured cell, the relaxed fractional coordinates put every atom within 0.15 Å of its measured place."], "notes_on_the_results": {"notes": ["Relaxed Tl₂SeO₄: space group Pnma, 28 atoms in the primitive cell, 20.71 Å³ per atom, 6.32 g/cm³", "Neighbours: Tl1 has 9 O at 2.97 to 3.43 Å. Tl2 has 10 O at 2.89 to 3.53 Å [1 more O at 4.10 Å]. Se has 4 O (3 at 1.67 and 1 at 1.68 Å) [SeO₄ tetrahedron]. O1 has 1 Se at 1.68 Å and 5 Tl at 2.97 to 3.41 Å. O2 has 1 Se at 1.67 Å and 4 Tl (1 at 2.89, 1 at 3.16 and 2 at 3.43 Å). O3 has 1 Se at 1.67 Å and 3 Tl (1 at 2.99, 1 at 3.00 and 1 at 3.12 Å). The shortest Tl–Se distance is 3.68 Å.", "DFT ends in this structure both from the starting structure and from a learned potential's guess.", "Formation energy: −0.906 eV per atom, from hcp Tl (space group P6_3/mmc), trigonal Se (space group P3_121) and O₂ molecules.", "D3's coefficients for Tl aren't steady in this crystal. As its lengths go from 85% to 102%, their change moves D3's energy by 110 meV per atom, by the program s-dftd3. In our tests of HSE06+D3, crystals in which it moved by over 8 meV per atom typically came out 2% larger in volume than in r²SCAN+rVV10, and others 3% smaller. So this cell and its energy may be false.", "Magnetism: no moments survive from a start with parallel spins.", "Band gap (PBE+D3): 3.46 eV, indirect, from a point near k = (0.32, 0.36, 0.05) to a point near k = (0.36, 0, 0). The least direct gap is 3.50 eV, at a point near k = (0.36, 0, 0). Spin–orbit coupling, which is left out, may narrow this gap. In our tests on 202 insulators with thallium, pooled over methods from PBE and r²SCAN to hybrids and G₀W₀, it took 0.15 eV off the gap in the median, and up to 1.0. Here k is in the reciprocal axes of the conventional cell."], "on_the_method": {"caveats": ["D3's coefficients for Tl aren't steady in this crystal. As its lengths go from 85% to 102%, their change moves D3's energy by 110 meV per atom, by the program s-dftd3. In our tests of HSE06+D3, crystals in which it moved by over 8 meV per atom typically came out 2% larger in volume than in r²SCAN+rVV10, and others 3% smaller. So this cell and its energy may be false.", "D3's coefficients change steeply with this crystal's size, which may have given it a false cell, energy, modulus or magnetic order."]}}, "run_times": {"this_calculation": ["The learned potential PET-MAD, first guess at the structure, which DFT may not use (28 atoms): 12 s on 4 vCPUs (AMD EPYC).", "PBE+D3 single point, 2 runs (28 atoms, spin-polarised): 33 s (16 k-points) and 34 s (24 k-points) on 4 vCPUs (Intel Xeon).", "PBE+D3 relaxation, 4 runs (28 atoms): from 19 s (16 k-points, 2 steps) to 76 s (16 k-points, 11 steps) on 4 vCPUs (Intel Xeon), summing to 2.7 min.", "PBE+D3 relaxation (28 atoms, 72 k-points, 2 steps): 8 s on 16 vCPUs (AMD EPYC).", "PBE+D3 single point with band energies, 3 runs (28 atoms, 16 k-points): from 9 s (bands at 44 k-points) to 11 s (bands at 32 k-points) on 16 vCPUs, summing to 30 s.", "s-dftd3, D3 dispersion energies at several volumes (28 atoms): 1 s on 4 vCPUs (AMD EPYC).", "Together these used 26 vCPU-minutes."]}}